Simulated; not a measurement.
{"step": "SiH3Cl* → SiH3* + Cl*", "covered_by": "I*, 8 in the cell, or 5.2 a nm²", "face": "NbSi₂(10-12)", "about": "Part of a network of reactions for the thermal atomic layer deposition of NbSi2 on itself. The slab was cut from the crystal at rev-vdW-DF2's lattice (a = 4.810, c = 6.607 Å), and is 7.6 Å thick, with its lowest 52% of atoms held and Si outermost. In rev-vdW-DF2 it had the lowest surface energy, by only 1 to 3%, of 24 endings of 6 low-index faces that aren't polar, each in its smallest cell, at chemical potentials midway between those of the film's equilibria with its two neighbouring solids. In rev-vdW-DF2's tests of this slab with Cl, CO and an adatom, a finer k-mesh than the energies' moved an energy of adsorption by up to 0.006 eV (0.5%), a wider cell (where the site was the same) by 0.01 eV (1.0%), and more held layers by 0.03 eV (2.5%), where the percentages are of those energies' mean size.", "method": "Plane-wave PAW DFT in our DFT code. rev-vdW-DF2 made the structures and vibrations, from starts that learned potentials proposed, and r²SCAN+rVV10, optB88-vdW and RPBE are single points on those structures. optB88-vdW is close kin to rev-vdW-DF2, so their agreement shows little. RPBE has no dispersion, so it binds large fragments too weakly, to the slab and to each other. A star marks what is adsorbed. Energies are electronic, with no zero-point energy unless they say so. PET-MAD ran with D3 dispersion. The slab is Nb27Si60, with its lowest 45 atoms held, in a cell of 1.53 nm² by 25 Å, with a dipole correction. Its k-mesh is 2×2 shifted for structures and 3×3 shifted for energies, which are extrapolated from a Gaussian smearing of 0.2 eV. Each energy had a search for lower electronic states. rev-vdW-DF2's also tested for a magnet, and the other methods have spin only where it found one. In a bond or a structure the slab's atoms are marked (s) and the layer's (l), and z is from the slab's highest atom under the layer alone. Atoms count as bonded within 1.22 times the sum of their covalent radii plus 0.1 Å, and hollows of different stacking aren't told apart. Wavenumbers are with the slab held still, so by the reduced mass the stretch of a bond to one of its atoms is too low, by up to about half where that atom is much the lighter. The layer is held still too, so the stretch of a heavy atom's bond to one of its light atoms can be several times too low. The layer's copies are spectators, and whatever the equation names is added to them. Every structure has that same count, which stay whole on the slab but are arranged anew, and its energy is taken against the layer alone, as its own search arranged it, which needn't be the lowest way. What is added can squeeze the spectators into the rest of a small cell, which can cost more than on a wide face at this coverage. Only a metal atom that is added, bare or in a complex, may bond to spectators, and not if one of its ligands is their like. Any other bond to one counts as another species, and so as another step. Whether such a layer would form, or last at a process's temperature, isn't tested here. Each reactant and product is at its lowest found, in a cell of its own with the whole layer. But SiH3Cl* was sought by landing the free molecule, so a lower form may lie behind a barrier. A path may pass through such a form, and the values still count from the given one.", "the_layer_alone_in_rev-vdW-DF2": {"copies_by_their_bonds": {"I to 1 Nb and 1 Si": 6, "I to 1 Si": 2}}, "search": "The learned potential PET-MAD began 18 scans and 40 guesses with the bonds half made, tried tops in 96 further arrangements of the spectators, and refined the lowest. DFT tried 1 of its lowest paths, and a lower one may exist. Moves between sites, of the spectators too, are taken to be faster than the step.", "known_errors": ["Against 15 barriers of small molecules on Ru, Rh, Ir and NiAl, derived from measurements (three are those of functionals that match molecular beams, one of them RPBE), the mean absolute error was 0.41 eV (46% of the mean size) in rev-vdW-DF2, 0.50 (55%) in r²SCAN+rVV10, 0.35 (39%) in optB88-vdW and 0.16 (18%) in RPBE. On average rev-vdW-DF2 put the 7 from the gas 0.56 eV (77%) too low, the 5 splittings on the surface 0.29 eV (31%) too low and the 3 recombinations 0.28 eV (22%) too high. In rev-vdW-DF2, 29 differences between them of over 0.2 eV (0.87 on average) were 58% off, and 86% had the right sign. So rev-vdW-DF2 missed our pass mark (0.2 eV and 25%, with differences under 50% off and 85% right in sign). RPBE met it. Trends between faces are barely tested. No measured case had a halogen, a precursor or a large ligand, or was on Mo or a silicide.", "That check is of clean faces. Among spectators only two values were checked, water's binding among O on Ru and CO's barrier to burning among O on Rh (with 0.44 of a layer, against the measured 0.5), and the mean absolute error was 0.18 eV (20% of the mean size) in rev-vdW-DF2, 0.33 (37%) in r²SCAN+rVV10, 0.18 (21%) in optB88-vdW and 0.27 (30%) in RPBE. These are too few for a pass.", "A lower arrangement may exist. A fragment that is no step's reactant has seldom had such a start.", "Of 161 random states and tops on covered faces, a search twice as long from another seed found one lower by over 0.1 eV for 29 (18%), by 1.12 eV at most, and only a higher one for 25. It found one for 1 of the 2 that had none.", "In 14 random cases with no spin in the narrower cells, VASP's r²SCAN+rVV10 gave the saddles' heights over their two ends within 0.008 eV of this program's on average (1.0% of their mean size), and 0.04 eV at worst."], "outcome": "The top is a saddle that was converged on DFT's forces, with a negative curvature along its mode. DFT relaxations from its two sides gave the structures before and after it. Those could stop at 0.05 eV/Å, so either may be a shelf and no true minimum.", "top_above_the_reactants_eV": {"covered": {"rev-vdW-DF2": 0.31, "r²SCAN+rVV10": 0.32, "optB88-vdW": 0.5, "RPBE": 0.61, "range": "0.30 eV, 69% of their mean size (0.19 eV without RPBE)"}, "clean": {"rev-vdW-DF2": 0.22, "r²SCAN+rVV10": 0.23, "optB88-vdW": 0.28, "RPBE": 0.24}}, "top_above_the_free_molecule_eV": {"covered": {"rev-vdW-DF2": -0.16, "r²SCAN+rVV10": -0.15, "optB88-vdW": -0.06, "RPBE": 0.9, "range": "1.06 eV, 334% of their mean size (0.10 eV without RPBE)", "signs": "differ, but only by RPBE's"}, "clean": {"rev-vdW-DF2": -0.78, "r²SCAN+rVV10": -0.8, "optB88-vdW": -0.57, "RPBE": 0.02}}, "top_above_the_products_eV": {"covered": {"rev-vdW-DF2": 1.04, "r²SCAN+rVV10": 1.06, "optB88-vdW": 1.21, "RPBE": 1.25, "range": "0.21 eV, 18% of their mean size (0.17 eV without RPBE)"}, "clean": {"rev-vdW-DF2": 0.83, "r²SCAN+rVV10": 0.93, "optB88-vdW": 0.97, "RPBE": 0.77}}, "reaction_energy_eV": {"covered": {"rev-vdW-DF2": -0.73, "r²SCAN+rVV10": -0.74, "optB88-vdW": -0.7, "RPBE": -0.64, "range": "0.10 eV, 14% of their mean size (0.04 eV without RPBE)", "signs": "agree"}, "clean": {"rev-vdW-DF2": -0.61, "r²SCAN+rVV10": -0.7, "optB88-vdW": -0.69, "RPBE": -0.53}}, "rise_of_the_top_from_the_clean_face_eV": {"rev-vdW-DF2": 0.62, "r²SCAN+rVV10": 0.65, "optB88-vdW": 0.51, "RPBE": 0.87, "range": "0.36 eV, 54% of their mean size (0.14 eV without RPBE)", "signs": "agree"}, "entrance": "PET-MAD pressed the molecule through the layer onto the slab and lifted it off in several ways, and DFT relaxed only the highest point of the lowest one or two, with the height of its centre held and springs that keep its bonds from stretching far, which can raise it. A point whose layer then moved by over 0.8 Å is passed over, so the easiest way in may be lower. It lay 2.3 Å from the slab, and at -0.09 eV against the free molecule in rev-vdW-DF2. So no clear barrier over the gas was seen, but the potential may hide one further in. In rev-vdW-DF2 it takes 0.6 eV/Å to hold it there, so it's on a steep slope, and the top lies elsewhere. The layer moved by up to 0.3 Å in that relaxation, so a point further in may lie higher.", "rates": {"about": "By transition-state theory, at kT/h over the highest in free energy of the top and the two sides, with no tunnelling, diffusion or count of equivalent paths. Where two fragments meet, a constant is per site, and is to be multiplied by both coverages. The adsorbate's atoms vibrate harmonically on a rigid slab, with imaginary modes and those under 50 cm⁻¹ raised to that, which understates the entropy of what is loosely bound. They leave out the layer's own vibrations and the entropy of its arrangements.", "°C": [200, 300, 400], "forward": {"rev-vdW-DF2_zero_point_change_to_the_top_eV": -0.06, "rev-vdW-DF2_prefactor_over_the_top_at_300_°C_per_s": "8.1e+10", "log10_rate_constant_per_s": {"rev-vdW-DF2": [8.3, 8.7, 9.0], "r²SCAN+rVV10": [8.2, 8.6, 9.0], "optB88-vdW": [6.2, 7.0, 7.6], "RPBE": [5.1, 6.1, 6.8], "range": [3.2, 2.6, 2.2], "range_without_RPBE": [2.1, 1.7, 1.4]}}, "backward": {"rev-vdW-DF2_zero_point_change_to_the_top_eV": -0.04, "rev-vdW-DF2_prefactor_over_the_top_at_300_°C_per_s": "2.2e+12", "log10_rate_constant_per_s": {"rev-vdW-DF2": [1.6, 3.5, 4.8], "r²SCAN+rVV10": [1.4, 3.3, 4.7], "optB88-vdW": [-0.1, 2.0, 3.6], "RPBE": [-0.5, 1.7, 3.3], "range": [2.1, 1.8, 1.5], "range_without_RPBE": [1.7, 1.5, 1.2]}}, "from_the_gas": {"about": "Of an ideal gas that is trapped at every collision, and then either leaves or takes this step, on 15 sites a nm². It assumes a free way to where the path begins, which may be a ready hole in the layer, so the real chance may be orders of magnitude lower.", "collisions_per_site_and_s_at_10_Pa": [9900.0, 9000.0, 8300.0], "log10_chance_per_collision_if_the_way_in_is_free": {"rev-vdW-DF2": [-2.6, -2.9, -3.0], "r²SCAN+rVV10": [-2.7, -2.9, -3.0], "optB88-vdW": [-3.7, -3.7, -3.7], "RPBE": [-13.8, -12.1, -10.9], "range": [11.2, 9.2, 7.9], "range_without_RPBE": [1.1, 0.8, 0.7]}}}, "in_rev-vdW-DF2": {"apart": {"SiH3Cl*": "it lies clear of the slab", "Cl*": "Cl to 1 Si", "SiH3*": "Si to 1 Nb and 1 Si; H to 1 Nb"}, "along_the_path": {"before": {"eV_against_the_top_on_the_structures_mesh": -0.15, "parting_Si1–Cl5_Å": 2.23, "bonded": "Si to 2 Nb and 1 Si; H to 1 Nb (×2); Cl to 1 Si"}, "top": {"eV_against_the_top_on_the_structures_mesh": 0.0, "parting_Si1–Cl5_Å": 2.92, "bonded": "Si to 2 Nb and 1 Si; H to 1 Nb (×2); Cl to 1 Si"}, "after": {"eV_against_the_top_on_the_structures_mesh": -0.05, "parting_Si1–Cl5_Å": 3.2, "bonded": "Si to 2 Nb and 1 Si; H to 1 Nb (×2); Cl to 1 Si"}}, "at_the_top": {"bonds_to_the_slab_Å": {"Si1–Si(s)": [2.3], "Si1–Nb(s)": [2.55, 2.76], "H3–Nb(s)": [1.87], "H4–Nb(s)": [1.93], "Cl5–Si(s)": [2.17]}, "own_bonds_Å": {"Si1–H2": 1.48, "Si1–H3": 1.7, "Si1–H4": 1.62}, "bader_charge_e": -0.8, "bader_charges_e": {"Si1": 1.6, "H2": -0.59, "H3": -0.5, "H4": -0.59, "Cl5": -0.73}, "work_function_eV": {"the_layer_alone": 4.75, "with_it": 4.92}, "wavenumbers_cm-1": "32 88 133 198 264 320 337 500 547 645 973 1329 1391 1551 2212", "to_the_nearest_spectators_Å": ["Cl5–I(l) 3.61", "Cl5–I(l) 3.83", "Si1–I(l) 3.86"], "structure_Å": "Si1 0.00 0.00 0.63; H2 -0.21 -0.13 2.09; H3 1.66 -0.36 0.53; H4 -1.11 1.12 0.27; Cl5 1.77 2.13 1.56; Nb(s) -1.53 0.68 -1.55; Nb(s) 1.53 -0.51 -1.33; Si(s) -0.91 -1.72 -0.60; Si(s) 2.37 2.07 -0.53; I(l) 4.56 4.41 1.36; I(l) 0.86 5.72 2.52; I(l) -2.34 2.37 2.59"}}, "notes": ["SiH3Cl* is bound differently on the clean face (Si to 2 Nb and 1 Si; H to 1 Nb (×2)), so the two faces' values are of unlike states.", "In RPBE the reactant lies above the free molecule at this structure, so barriers and rates from that state mean little there."], "doubts": ["Some of these results are doubtful; see the notes after them."], "notes_on_the_results": {"doubts": ["In rev-vdW-DF2 1 of 4 starts of SiH3Cl* on the clean face didn't stay as they were. The lowest of those became SiH2Cl* + H*, 0.10 eV above the given state, which may be short-lived.", "In rev-vdW-DF2 1 of 5 starts of SiH3* didn't stay as they were. The lowest of those became SiH2* + H*, 0.06 eV above the given state, which may be short-lived.", "On a rigid slab the saddle has no imaginary mode, so its lowest one is left out of the rates.", "The top, with the layer, moves an atom of the slab by about 1.07 Å, so it doesn't simply lie on the face as that was cut."]}, "run_times": ["a search for a fragment's layers with the learned potential PET-MAD (103 atoms): 1,825 s on 16 vCPUs (AMD EPYC).", "anneals by molecular dynamics, and relaxations with a learned potential, and not DFT (95 atoms): 102 s on one shared H100.", "relaxations with a learned potential, and not DFT (95 atoms): 1 s on one shared H100.", "rev-vdW-DF2 relaxation of a slab in our DFT code, 5 runs (95 atoms): 68 to 130 s each on 16 vCPUs (AMD EPYC).", "rev-vdW-DF2 single point on a slab in our DFT code, with a search for lower electronic states, 3 runs (95 to 100 atoms): 25 to 665 s each on 16 vCPUs (AMD EPYC, Intel Xeon).", "a search for a fragment's poses with the learned potential PET-MAD (92 atoms): 336 s on 16 vCPUs (AMD EPYC).", "a search for a step's saddles with the learned potential PET-MAD, 2 runs (92 to 100 atoms): 671 to 2,178 s each on 16 vCPUs (AMD EPYC).", "a search for a fragment's poses among spectators with the learned potential PET-MAD (100 atoms): 1,538 s on 16 vCPUs (Intel Xeon).", "rev-vdW-DF2 search for a saddle and its ends in our DFT code, with the learned potential PET-MAD choosing the steps (100 atoms): 627 s on 16 vCPUs (Intel Xeon).", "r²SCAN+rVV10 single point on a slab in our DFT code, with a search for lower electronic states, 2 runs (95 to 100 atoms): 170 to 220 s each on 16 vCPUs (AMD EPYC, Intel Xeon).", "optB88-vdW single point on a slab in our DFT code, with a search for lower electronic states, 2 runs (95 to 100 atoms): 76 to 81 s each on 16 vCPUs (AMD EPYC, Intel Xeon).", "RPBE single point on a slab in our DFT code, with a search for lower electronic states, 2 runs (95 to 100 atoms): 53 to 140 s each on 16 vCPUs (AMD EPYC, Intel Xeon).", "rev-vdW-DF2 force constants of an adsorbate by finite differences in our DFT code (100 atoms): 1,413 s on 16 vCPUs (Intel Xeon)."]}